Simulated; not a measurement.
{"formula": "SnGeS3", "space_group": "P2_1/c", "property": "point defect", "of": {"defect": "S vacancy", "site": ["S", "4e", 0.0529, 0.6769, 0.9196]}, "method": {"name": "r²SCAN+rVV10 supercell at one k-point, searched from several starting structures in PBEsol, corrected for its size, and set against HSE06's band edges", "program": "VASP 6.6.1, with our DFT code for the band edges and the permittivity, and pydefect 0.10.1 for the correction", "known_error": "Seven anion vacancies' levels were 0.6 eV from measured ones on average; formation energies were 0.5 eV off for Schottky and Frenkel pairs, nearly all in halides, and a like calculation of neutral oxygen vacancies was 0.8 eV off."}, "notes": ["The remaining notes are on the crystal's structure and ground state.", "The gap in r²SCAN+rVV10 is typically 20 to 30% too narrow, by our tests."], "caution": "Some of these results are doubtful; see the notes after them.", "structure": {"cell": {"a": 7.312, "b": 10.14, "c": 6.849, "beta": 105.2}, "sites": [["Sn", "4e", 0.1234, 0.0802, 0.2743], ["Ge", "4e", 0.3177, 0.7093, 0.4966], ["S", "4e", 0.0529, 0.6769, 0.9196], ["S", "4e", 0.2225, 0.5054, 0.415], ["S", "4e", 0.4907, 0.2159, 0.6873]], "relaxed_in": "r²SCAN+rVV10", "starting_structure": "a measured one from the Crystallography Open Database"}, "values": {"host_band_gap_eV": 2.17, "stable_charges": [0], "further_charges_may_be_stable": true, "transition_levels": [], "formation_energy_with_fermi_level_at_valence_band_top_eV": {"0": 0.64}, "formation_energy_with_fermi_level_in_mid_gap_eV": 0.64, "growth_for_these_energies": {"favours_the_defect": "most", "chemical_potentials_from_elements_at_0_K_eV": {"S": -0.61}, "in_equilibrium_with": ["elemental Ge", "solid SnS from the Materials Project"]}, "opposite_growth": {"chemical_potentials_from_elements_at_0_K_eV": {"S": -0.49}, "in_equilibrium_with": ["solid GeS₂ from the Materials Project", "solid SnS₂ from the Materials Project"], "adds_to_formation_energy_eV": 0.12}}, "ground_state": {"method": "r²SCAN+rVV10", "program": "our DFT code", "energy_above_hull_meV_per_atom": 0, "magnetic_order": "none"}, "notes_on_the_results": {"notes": ["Charges from +2 to 0 were calculated, in a supercell of 60 atoms whose images lie 10.1 Å apart. There, at one mean-value k-point, away from Γ, VASP relaxed six defect structures with PBEsol, and then, with r²SCAN+rVV10, the best at each charge that the defect held. A relaxation stops, often at its first step in the second functional, once it is predicted to gain under 4 meV more in the first or 8 meV in the second, and that gain is counted. One that runs out of steps may have up to 50 meV left. The size correction (after Kumagai and Oba) uses a static permittivity of 9 to 57 by axis. Of three sites it is on the one that is lowest at a charge of +2, by 0.01 and 0.44 eV in PBEsol. Its other charges were started only there, and on another site its levels may differ.", "Aligned by the mean electrostatic potential, HSE06's valence-band top lies 0.22 eV below r²SCAN+rVV10's, and its conduction-band bottom 0.28 eV above r²SCAN+rVV10's, whose gap is 1.67 eV with the supercell's settings. These values leave out spin–orbit coupling, which hardly changes the ground state's gap. Unless it is said below, a deep level stays put while those edges move, so its depth changes by that edge's shift.", "The defect seems to be neutral at every Fermi level, with no level in the gap.", "At a charge of 0, its nearest Ge (at first 2.20 Å away) moves about 0.55 Å inwards.", "No run was made at a negative charge, since the search stops where PBEsol shows no level of the defect's own for more electrons, so such a state isn't ruled out.", "A separate search, for the crystal's doping limits, found this defect lower, with a formation energy at the valence-band top of 2.09 eV at a charge of −1 and 2.86 eV at −2, though perhaps on another site. So a stable charge or a level may be missing or wrong here.", "The remaining notes are on the crystal's structure and ground state.", "Learned potentials relaxed some other structures of this formula and put them higher, and DFT didn't calculate them, so one may still be lower."]}, "run_times": {"this_property": ["Our DFT code, r²SCAN single point (20 atoms, 20 k-points): 8 s on 4 vCPUs (AMD EPYC).", "Our DFT code, r²SCAN single point (20 atoms, 90 k-points): 15 s on 16 vCPUs (AMD EPYC).", "Our DFT code, r²SCAN single point with band energies, 2 runs (20 atoms, 20 k-points): 9 s (bands at 30 k-points) and 16 s (bands at 78 k-points) on 16 vCPUs (AMD EPYC).", "Our DFT code, r²SCAN single point with band energies (20 atoms, 20 k-points, bands at 10 k-points): 10 s on 4 vCPUs (AMD EPYC).", "Our DFT code, HSE06 single point with band energies (20 atoms, 24 k-points, bands at 2 k-points): 2.1 min on 32 vCPUs (AMD EPYC).", "Our DFT code, r²SCAN single point with band energies (20 atoms, 40 k-points, bands at 4 k-points): 20 s on 4 vCPUs (AMD EPYC).", "Our DFT code, r²SCAN DFPT Γ-point phonons, permittivity and Born charges with their ground state (20 atoms, 32 k-points, further k-points of its own for the field's response): 88 s on 16 vCPUs (AMD EPYC).", "Our DFT code, r²SCAN DFPT Γ-point phonons with their ground state (20 atoms, 120 k-points): 2.5 min on 16 vCPUs (AMD EPYC).", "pydefect, finite-size charge corrections, 5 runs: 3 s each on 4 vCPUs (AMD EPYC), summing to 15 s.", "Its runs, timed or not, include those on the perfect crystal, and any on an element, but not those behind its hull of competing phases."]}}